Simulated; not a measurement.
{"formula": "Be2SiO4", "space_group": "R-3", "property": "relaxed structure and ground state", "method": {"name": "r²SCAN", "program": "dft", "in_general": "The crystal is relaxed with density functional theory in a plane-wave PAW code, using r²SCAN, a meta-GGA functional, with spin. DFT starts from a learned potential's guess (PET-MAD or PET-OMat) where that lies near the starting structure, and from the starting structure too where the guess goes far. A few collinear magnetic orders are tried wherever a moment survives, and the relaxation keeps the starting symmetry unless such an order lowers it. All this is at 0 K, for perfectly ordered crystals, without zero-point energy, spin–orbit coupling, a Hubbard U or long-range dispersion forces."}, "values": {"volume_Å3_per_atom": 8.8, "density_g_per_cm3": 2.97, "formation_energy_eV_per_atom": -3.012, "cohesive_energy_eV_per_atom": 6.39, "band_gap_eV": 6.7, "least_direct_gap_eV": 6.74, "magnetic_order": "none"}, "structure": {"cell": {"a": 12.465, "c": 8.241}, "sites": [["Be", "18f", 0.0156, 0.21, 0.4156], ["Be", "18f", 0.0174, 0.2117, 0.0844], ["Si", "18f", 0.0159, 0.2115, 0.7499], ["O", "18f", 0, 0.6671, 0.5834], ["O", "18f", 0.0868, 0.2089, 0.5847], ["O", "18f", 0.0881, 0.2095, 0.2498], ["O", "18f", 0.0877, 0.2098, 0.9152]], "relaxed_in": "r²SCAN", "starting_structure": "a measured one from the Crystallography Open Database", "before_relaxation": {"space_group": "R-3", "cell": {"a": 12.472, "c": 8.251}, "sites": [["Be", "18f", 0.0159, 0.2102, 0.4156], ["Be", "18f", 0.0178, 0.2119, 0.0846], ["Si", "18f", 0.016, 0.2116, 0.7499], ["O", "18f", 0.0001, 0.6672, 0.5834], ["O", "18f", 0.0866, 0.2089, 0.5849], ["O", "18f", 0.0885, 0.2097, 0.2497], ["O", "18f", 0.0878, 0.2101, 0.915]]}}, "measured": ["Measured at an unlisted temperature: a = 12.472 Å and c = 8.251 Å (Downs and Gibbs, American Mineralogist 72, 769, 1987; COD 9001088). The relaxed volume is 0.2% smaller. In the measured cell, the relaxed fractional coordinates put every atom within 0.01 Å of its measured place."], "notes_on_the_results": {"notes": ["Relaxed Be₂SiO₄: space group R-3, 42 atoms in the primitive cell, 8.80 Å³ per atom, 2.97 g/cm³", "Neighbours: Be1 and Be2 have 4 O at 1.63 to 1.66 Å [BeO₄ tetrahedron, angles 108 to 114°]. Si has 4 O (3 at 1.63 and 1 at 1.64 Å) [SiO₄ tetrahedron]. O1, O2, O3 and O4 have 1 Si at 1.63 to 1.64 Å and 2 Be at 1.63 to 1.66 Å. The shortest Be–Be distance is 2.73 Å, Be–Si 2.76 Å and Si–Si 3.72 Å.", "Formation energy: −3.012 eV per atom, from hcp Be (space group P6_3/mmc), Si (space group Fd-3m) and O₂ molecules.", "Cohesive energy: 6.39 eV per atom, from free atoms. The elements' own are Be 3.80, Si 4.67, O 2.84. The calculated values leave out spin–orbit coupling, which hardly changes the cohesive energy of this crystal, though the value then rounds to 6.38. That estimate has only the changes in the elements' own cohesive energies.", "Magnetism: no moments survive from a start with parallel spins.", "Band gap (r²SCAN): 6.70 eV, indirect, from a point near k = (0, 0, 0.39) to Γ. At their nearest, the two edges' k-points lie 0.30 Å⁻¹ apart. The least direct gap is 6.74 eV, at Γ. Here k is in the reciprocal axes of the conventional cell."]}, "run_times": {"this_calculation": ["The learned potential PET-MAD, first guess at the structure, which DFT may not use (42 atoms): 22 s on 4 vCPUs (AMD EPYC).", "r²SCAN single point, 2 runs (42 atoms): 6 s (5×5×5 k-mesh) and 7 s (3×3×3 k-mesh, spin-polarised) on 16 vCPUs (AMD EPYC).", "r²SCAN relaxation (42 atoms, 3×3×3 k-mesh, 4 steps): 7 s on 16 vCPUs (Intel Xeon).", "r²SCAN single point with band energies, 3 runs (42 atoms, 3×3×3 k-mesh): from 6 s (bands at 10 k-points) to 8 s (bands at 51 k-points) on 16 vCPUs, summing to 21 s.", "Together these used 12 vCPU-minutes."]}}